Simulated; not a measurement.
{"formula": "Bi3ScSe6", "space_group": "P2_1/m", "property": "orbital make-up of the electronic states", "method": {"name": "r²SCAN+rVV10, with Löwdin's projections of the states", "program": "our DFT code", "known_error": "In our tests on 61 crystals, our DFT code and VASP agreed within 0.05 eV on a centre and 1 point on a share nine times in ten, but another choice of orbitals often changes a share by 10 to 60% of itself, and typically moves a centre by 0.1 eV, or by 0.3 for an early metal's d and 0.7 for a metal's p."}, "notes": ["Our DFT code projects the states on free atoms' orbitals, made orthogonal by Löwdin's method, and our own script averages over energy, so counts and shares are approximate.", "A shell's centre is the mean energy of the middle 80% of its filled states, over all its element's atoms, and its marks are the means around their 10% and 90% points. Its count includes its share of the bonds, so a formally empty shell has one too.", "Energies are from the valence-band top, and states are counted down to −17 eV. A shell may have gaps between its marks, so its centre is a mean and needn't be a level. Weight in a distant band can pull a mark far out, and the centre too.", "The shares of the highest filled and the lowest empty state are means over any states that are degenerate with them. Those within 0.3 eV can differ, since a flatter band nearby can outweigh that state.", "The rest of the states lies in shells that aren't named, such as most elements' outer s, or in no orbital, as between the atoms. Most metals' empty p shells aren't projected on, so their neighbours' counts and shares take in part of that weight.", "The d shell of Sc is wide enough to take in part of the neighbours' states, so its weight in the filled states can be too high.", "These states are calculated without spin–orbit coupling, which would split Bi 6p and Se 4p, and could mix or swap the make-up of the band edges.", "The remaining notes are on the crystal's structure and ground state.", "The ground state's band edges weren't searched for again with spin–orbit coupling, so its gap with that may be too wide. The ground state's two gaps alone don't show whether spin–orbit coupling has inverted the bands.", "Without spin–orbit coupling, the gap in r²SCAN+rVV10 of a compound of Pb, Bi or Po can be far wider than the real one, as it is in PbTe and Bi₂Te₃.", "With spin–orbit coupling a gap in r²SCAN+rVV10 is usually too narrow, unless the bands are inverted, so it needn't be nearer the real one than the gap without."], "values": {"filled_shells": {"Bi 6s": {"electrons_per_atom": 1.9, "centre_eV": -10.65, "lower_mark_eV": -14.1, "upper_mark_eV": -4.2}, "Bi 6p": {"electrons_per_atom": 2.3, "centre_eV": null, "lower_mark_eV": null, "upper_mark_eV": -1.8}, "Sc 3d": {"electrons_per_atom": 1.6, "centre_eV": null, "lower_mark_eV": null, "upper_mark_eV": -0.9}, "Se 4p": {"electrons_per_atom": 4.6, "centre_eV": -2.64, "lower_mark_eV": -5.2, "upper_mark_eV": -0.9}}, "shares_within_0.3_eV_of_the_valence_band_top_percent": {"Se 4p": 82, "Bi 6p": 7, "Bi 6s": 5, "Sc 3d": 2, "the rest": 3}, "shares_within_0.3_eV_of_the_conduction_band_bottom_percent": {"Bi 6p": 61, "Se 4p": 15, "Sc 3d": 10, "Bi 6s": 1, "the rest": 13}, "shares_of_the_highest_filled_state_percent": {"Se 4p": 84, "Bi 6s": 6, "Bi 6p": 6, "Sc 3d": 1, "the rest": 3}, "shares_of_the_lowest_empty_state_percent": {"Bi 6p": 69, "Se 4p": 8, "Sc 3d": 5, "the rest": 18}}, "structure": {"cell": {"a": 11.998, "b": 4.002, "c": 11.853, "beta": 106.01}, "sites": [["Bi", "2e", 0.018, 0.25, 0.3062], ["Bi", "2e", 0.4102, 0.25, 0.8518], ["Bi", "2e", 0.6626, 0.25, 0.5791], ["Sc", "2e", 0.8193, 0.25, 0.9659], ["Se", "2e", 0.0402, 0.25, 0.9043], ["Se", "2e", 0.2102, 0.25, 0.2216], ["Se", "2e", 0.3768, 0.25, 0.0726], ["Se", "2e", 0.4082, 0.25, 0.5886], ["Se", "2e", 0.7534, 0.25, 0.1869], ["Se", "2e", 0.8786, 0.25, 0.5279]], "relaxed_in": "r²SCAN+rVV10", "starting_structure": "a calculated one from the Alexandria database"}, "ground_state": {"method": "r²SCAN+rVV10", "program": "our DFT code", "energy_above_hull_meV_per_atom": 85, "magnetic_order": "none"}, "notes_on_the_results": {"notes": ["Part of Bi 6p lies far down, among the s bands, which pull its lower mark down to −11.3 eV, and can pull its centre too, which comes out at −4.25 eV, so neither is given as a value.", "Part of Sc 3d lies far down, among the s bands, which pull its lower mark down to −8.2 eV, and can pull its centre too, which comes out at −2.34 eV, so neither is given as a value."]}, "run_times": {"this_property": ["Our DFT code, r²SCAN+rVV10 single point with density of states (20 atoms, 54 k-points, 350-point k-mesh for the density of states): 75 s on 16 vCPUs (AMD EPYC)."]}}